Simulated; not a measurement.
{"series": "Adatoms on Cu(100) with Al in a quarter of its top layer", "what_changes": "the adatom", "about": "These values are gathered from the members' own records, and the series may have further members that aren't given here. A pair of members is compared in the methods that have both. The methods disagree on it if two put it in opposite orders, each by more than any stated margin, and it's otherwise too close to tell if one is within that margin. Signs are counted likewise. A percentage is null where the mean size is within the margin. Agreement between methods doesn't show that they're right.", "quantities": [{"quantity": "barrier for hopping, in the easiest direction, in eV", "methods_and_checks": ["Plane-wave PAW in the DFT code. Sites and paths were searched on a learned potential that was corrected to each member's first method, and were converged in every semilocal one, while any hybrid's values are single points. A barrier for hopping is the highest saddle on the lowest route that was found from the adatom's lowest site to a copy of it, less that site's energy. On flat faces, mostly of metals, r²SCAN+rVV10's barriers have a median error of 26% against 87 measurements, which misses our mark of 20%. No strained, capped, alloyed or partly covered metal was among them."], "members": [{"member": "Co", "note": "Its own record lists a doubt.", "r²SCAN+rVV10": 0.664, "PBEsol": 0.79, "RPBE": 0.654}, {"member": "Cu", "r²SCAN+rVV10": 0.594, "PBEsol": 0.595, "RPBE": 0.544}, {"member": "Mo", "r²SCAN+rVV10": 0.496, "PBEsol": 0.664, "RPBE": 0.477}, {"member": "Ru", "note": "Its own record lists a doubt.", "r²SCAN+rVV10": 0.847, "PBEsol": 0.948, "RPBE": 0.956}, {"member": "W", "note": "Its own record lists a doubt, and the adatom is only metastable on the surface. A rearranged structure has an adsorption energy of -4.94 eV in r²SCAN+rVV10.", "r²SCAN+rVV10": 0.735, "PBEsol": 0.974, "RPBE": 0.698}], "agreement": {"margin": 0.02, "all methods": {"on_each_member's_sign": {"agree": 5, "disagree": 0}, "on_each_pair's_order": {"agree": 8, "disagree": 2}}, "PBEsol against r²SCAN+rVV10": {"on_each_member's_sign": {"agree": 5, "disagree": 0}, "on_each_pair's_order": {"agree": 8, "disagree": 2}, "mean_difference": 0.127, "mean_absolute_difference_as_percent_of_the_mean_size": 19.0, "mean_absolute_difference_in_changes_between_members_as_percent_of_their_mean_size": 64.4}, "RPBE against r²SCAN+rVV10": {"on_each_member's_sign": {"agree": 5, "disagree": 0}, "on_each_pair's_order": {"agree": 10, "disagree": 0}, "mean_difference": -0.0014, "mean_absolute_difference_as_percent_of_the_mean_size": 6.7, "mean_absolute_difference_in_changes_between_members_as_percent_of_their_mean_size": 40.9}}}, {"quantity": "barrier for exchange with a surface atom, in eV", "methods_and_checks": ["Plane-wave PAW in the DFT code. Sites and paths were searched on a learned potential that was corrected to each member's first method, and were converged in every semilocal one, while any hybrid's values are single points. In an exchange the adatom takes a surface atom's place, and that atom becomes the adatom. On flat faces, mostly of metals, r²SCAN+rVV10's barriers have a median error of 26% against 87 measurements, which misses our mark of 20%. No strained, capped, alloyed or partly covered metal was among them."], "members": [{"member": "Co", "note": "Its own record lists a doubt.", "r²SCAN+rVV10": 0.961, "PBEsol": 0.793, "RPBE": 0.765}, {"member": "Cu", "r²SCAN+rVV10": 0.941, "PBEsol": 0.954, "RPBE": 0.818}, {"member": "Ru", "note": "Its own record lists a doubt.", "r²SCAN+rVV10": 0.956, "PBEsol": 0.766, "RPBE": 0.672}], "agreement": {"margin": 0.02, "all methods": {"on_each_member's_sign": {"agree": 3, "disagree": 0}, "on_each_pair's_order": {"agree": 0, "disagree": 0, "too_close_to_tell": 3}}, "PBEsol against r²SCAN+rVV10": {"on_each_member's_sign": {"agree": 3, "disagree": 0}, "on_each_pair's_order": {"agree": 0, "disagree": 0, "too_close_to_tell": 3}, "mean_difference": -0.115, "mean_absolute_difference_as_percent_of_the_mean_size": 13.0, "mean_absolute_difference_in_changes_between_members_as_percent_of_their_mean_size": null}, "RPBE against r²SCAN+rVV10": {"on_each_member's_sign": {"agree": 3, "disagree": 0}, "on_each_pair's_order": {"agree": 0, "disagree": 0, "too_close_to_tell": 3}, "mean_difference": -0.201, "mean_absolute_difference_as_percent_of_the_mean_size": 21.1, "mean_absolute_difference_in_changes_between_members_as_percent_of_their_mean_size": null}}}, {"quantity": "adsorption energy, in eV", "methods_and_checks": ["Plane-wave PAW in the DFT code. Sites and paths were searched on a learned potential that was corrected to each member's first method, and were converged in every semilocal one, while any hybrid's values are single points. An adsorption energy is from the clean slab and the free atom, and is negative where the atom binds. Against 26 measured adsorption energies of metal atoms, nearly all on metals, r²SCAN+rVV10's median error is 26% (0.53 eV; always guessing the measured median gives 15%), and it binds too strongly in 21. That misses our mark of 10%."], "members": [{"member": "Co", "note": "Its own record lists a doubt.", "r²SCAN+rVV10": -3.492, "PBEsol": -3.874, "RPBE": -2.829}, {"member": "Cu", "r²SCAN+rVV10": -3.445, "PBEsol": -3.417, "RPBE": -2.616}, {"member": "Mo", "r²SCAN+rVV10": -2.707, "PBEsol": -3.22, "RPBE": -2.331}, {"member": "Ru", "note": "Its own record lists a doubt.", "r²SCAN+rVV10": -4.222, "PBEsol": -4.936, "RPBE": -3.68}, {"member": "W", "note": "Its own record lists a doubt, and the adatom is only metastable on the surface. A rearranged structure has an adsorption energy of -4.94 eV in r²SCAN+rVV10.", "r²SCAN+rVV10": -3.55, "PBEsol": -4.224, "RPBE": -3.153}], "agreement": {"margin": 0.02, "all methods": {"on_each_member's_sign": {"agree": 5, "disagree": 0}, "on_each_pair's_order": {"agree": 10, "disagree": 0}}, "PBEsol against r²SCAN+rVV10": {"on_each_member's_sign": {"agree": 5, "disagree": 0}, "on_each_pair's_order": {"agree": 10, "disagree": 0}, "mean_difference": -0.451, "mean_absolute_difference_as_percent_of_the_mean_size": 13.3, "mean_absolute_difference_in_changes_between_members_as_percent_of_their_mean_size": 56.7}, "RPBE against r²SCAN+rVV10": {"on_each_member's_sign": {"agree": 5, "disagree": 0}, "on_each_pair's_order": {"agree": 10, "disagree": 0}, "mean_difference": 0.561, "mean_absolute_difference_as_percent_of_the_mean_size": 16.1, "mean_absolute_difference_in_changes_between_members_as_percent_of_their_mean_size": 37.4}}}]}